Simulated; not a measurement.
{"formula": "Ti3PdAl2", "space_group": "Cmmm", "property": "relaxed structure and formation energy", "method": {"name": "r²SCAN", "program": "dft", "known_error": "On alloys and other crystals with few anions or none in our tests, it missed measured formation enthalpies by 0.05 eV per atom and volumes by 1.5% on average. Its competing phases and elements may have used any of our builds. Put on one zero, their energies agreed within 0.13 meV per atom in nine of ten, but about one magnetic run in fifty ended in another state."}, "notes": ["A learned potential took the relaxation's first steps, and DFT finished it. No distortion of lower symmetry was looked for, except any that an order of spins or orbitals brings, so the crystal may be unstable against one.", "The hull is built from a list of measured and predicted phases of these elements, in the same method. Most of those were relaxed by a learned potential and then loosely by DFT, which in a few left the potential's cell as it was.", "In our tests the cohesive energies of 22 transition metals missed by 0.4 eV per atom on average, and a compound carries its elements' errors in proportion.", "The states at the Fermi level are averaged over about 0.1 eV.", "A label such as Ti1 counts that element's sites, in the structure's order.", "The formation energy is relative to ω-Ti (lower in r²SCAN than its usual form), fcc Pd (ferromagnetic in r²SCAN, unlike the real metal; the moments lower that metal by about 10 meV per Pd atom) and fcc Al.", "Our list of phases has no other structure of this formula, so none was compared.", "r²SCAN can give a metal moments that are too large, or that the real one lacks, and can choose the wrong order."], "structure": {"cell": {"a": 3.843, "b": 11.884, "c": 4.189}, "sites": [["Ti", "2a", 0, 0, 0], ["Ti", "4i", 0, 0.3315, 0], ["Pd", "2c", 0.5, 0, 0.5], ["Al", "4j", 0, 0.1593, 0.5]], "relaxed_in": "r²SCAN", "before_relaxation": {"source": "a calculated one from the Alexandria database", "space_group": "Cmmm", "cell": {"a": 3.833, "b": 11.876, "c": 4.187}, "sites": [["Ti", "2a", 0, 0, 0], ["Ti", "4i", 0, 0.3308, 0], ["Pd", "2c", 0.5, 0, 0.5], ["Al", "4j", 0, 0.1605, 0.5]]}}, "values": {"formation_energy_eV_per_atom": -0.519, "energy_above_hull_meV_per_atom": 1, "cohesive_energy_eV_per_atom": 4.74, "band_gap_eV": 0.0, "states_at_fermi_level_per_eV_per_atom": 0.5, "unenhanced_sommerfeld_coefficient_mJ_per_K2_per_mol_of_atoms": 1.17, "density_g_per_cm3": 5.28, "volume_Å3_per_atom": 15.94, "magnetic_order": "antiferromagnetic", "kind_of_order_is_decided_in_this_method": true, "net_moment_μB_per_formula_unit": 0.0, "dimensions_of_bonding": 3, "is_polar": false, "nearest_neighbours_Å": {"Pd–Al": 2.7, "Ti–Ti": 2.73}, "neighbours": {"Ti1": "4 Ti at 2.78 Å, 4 Al at 2.82 Å and 4 Pd at 2.84 Å [cuboctahedron]", "Ti2": "4 Ti (2 at 2.73 and 2 at 2.78 Å), 6 Al (4 at 2.84 and 2 at 2.93 Å) and 2 Pd at 2.90 Å [cuboctahedron]", "Pd": "4 Al at 2.70 Å and 8 Ti (4 at 2.84 and 4 at 2.90 Å) [cuboctahedron]", "Al": "2 Pd at 2.70 Å, 8 Ti (2 at 2.82, 4 at 2.84 and 2 at 2.93 Å) and 2 Al at 2.89 Å [cuboctahedron]"}, "shortest_distances_of_other_pairs_Å": {"Pd–Pd": 3.84}, "lowest_mixture_of_other_formulas": [{"formula": "Ti3Al", "space_group": "P6_3/mmc", "share_of_atoms": 0.4, "formation_energy_eV_per_atom": -0.296, "structure_is_from": "the Materials Project"}, {"formula": "TiPdAl", "space_group": "P6_3/mmc", "share_of_atoms": 0.4, "formation_energy_eV_per_atom": -0.691, "structure_is_by_analogy": true}, {"formula": "Ti2PdAl3", "space_group": "P6_3/mmc", "share_of_atoms": 0.2, "formation_energy_eV_per_atom": -0.625, "structure_is_by_analogy": true}], "energy_above_that_mixture_meV_per_atom": 1}, "run_times": {"relaxation_and_ground_state": ["The learned potential PET-MAD, first guess at the structure, which DFT may not use (6 atoms): 14 s on 4 vCPUs (AMD EPYC).", "r²SCAN single point, 9 runs (6 atoms): from 8 s (120 k-points, spin-polarised) to 28 s (864 k-points, spin-polarised) on 4 vCPUs (AMD EPYC), summing to 2.3 min.", "r²SCAN single point, 11 runs (12 atoms, spin-polarised): from 7 s to 32 s (both of those: 240 k-points, light settings) on 16 vCPUs (AMD EPYC), summing to 2.8 min.", "r²SCAN relaxation, 2 runs (spin-polarised): 14 s (6 atoms, 400 k-points, 8 steps) and 19 s (12 atoms, 432 k-points, 5 steps) on 16 vCPUs (AMD EPYC).", "r²SCAN single point with band energies (12 atoms, 432 k-points, bands at 217 k-points, spin-polarised): 28 s on 16 vCPUs (AMD EPYC).", "Together these used 70 vCPU-minutes."]}}